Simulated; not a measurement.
{"formula": "MgAg2Zn", "space_group": "Fm-3m", "property": "surface energy and work function", "of": {"face": "(1 1 0)", "termination": "MgAg2Zn, with MgAg2Zn at 2.27 Å beneath it as cut"}, "method": {"name": "r²SCAN on a slab", "program": "dft", "known_error": "In our r²SCAN tests, work functions were 0.2 eV too low on average and up to 0.7 (37 faces of 16 crystals), and five elements' mean surface energies within 21% of measurement; compounds' are untested."}, "notes": ["The surface stress is rough: in our test on one face of a metal, it went from 0.8 to 1.9 N/m with the mesh and the thickness.", "The cut breaks 13.7 Ag–Ag (3.21 Å), 13.7 Ag–Zn (2.78 Å), 13.7 Mg–Ag (2.78 Å) and 13.7 Mg–Zn (3.21 Å) bonds per nm², for the two new faces together.", "The slab is bare and stoichiometric. A learned potential (PET-OMat) chose its cut and starting positions, from which r²SCAN relaxed it. A reconstruction may have been missed, and no other thickness was tried."], "structure": {"cell": {"a": 6.421}, "sites": [["Mg", "4a", 0, 0, 0], ["Ag", "8c", 0.25, 0.25, 0.25], ["Zn", "4b", 0.5, 0.5, 0.5]], "relaxed_in": "r²SCAN", "starting_structure": "a measured one from the Crystallography Open Database", "slab": {"atoms": 28, "thickness_A": 15.9, "surface_cell": {"a": 4.54, "b": 6.42, "gamma": 90.0}}}, "values": {"surface_energy_J_per_m2": 0.98, "work_function_eV": 4.32, "tensile_surface_stress_averaged_over_directions_N_per_m": 1.3, "outer_atoms_move_out_from_slab_middle_A": {"Mg": 0.13, "Ag": -0.06, "Zn": -0.09}}, "ground_state": {"method": "r²SCAN", "program": "dft", "energy_above_hull_meV_per_atom": 4, "magnetic_order": "none"}, "run_times": {"this_property": ["The learned potential PET-OMat, first guess at the structure, which DFT may not use (4 atoms): 7 s on 4 vCPUs (AMD EPYC).", "The learned potential PET-OMat, screening and relaxations of candidate slabs, 3 runs (at most 112 atoms): from 25 s (1 face) to 79 s (8 faces) on 16 vCPUs, summing to 2.4 min.", "r²SCAN relaxation in a fixed cell, 7 runs (cell with vacuum): from 12 s (16 atoms, 64 k-points, 4 steps) to 88 s (40 atoms, 32 k-points, 6 steps) on 16 vCPUs (AMD EPYC), summing to 5.0 min.", "r²SCAN single point, 6 runs (cell with vacuum): from 27 s (20 atoms, 144 k-points) to 79 s (32 atoms, 84 k-points) on 16 vCPUs (AMD EPYC), summing to 5.3 min.", "r²SCAN single point, 6 runs: from 28 s (4 atoms, 2,592 k-points) to 1.7 min (8 atoms, 1,512 k-points) on 4 vCPUs (AMD EPYC), summing to 5.9 min.", "Together these used 3.8 vCPU-hours.", "These runs were for 7 cuts of its faces together."]}}